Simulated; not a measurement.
{"formula": "C28H24CoN4O10", "space_group": "P-1", "property": "magnetic ordering temperature, exchange couplings and magnons", "method": {"name": "r²SCAN+rVV10 fit to collinear orders' energies, with a classical Monte Carlo", "program": "The DFT code and UppASD 6.0.2", "known_error": "On insulators in our tests, it came within a quarter of the measured ordering temperature for 8 of 17, and was mostly too high."}, "notes": ["The couplings are from the energies of collinear orders, with the relaxed crystal held. 12 runs were made, in cells of up to 134 atoms. The k-meshes have 12 points.", "The Curie–Weiss temperature is much rougher than an ordering temperature, and can have the wrong sign where couplings compete.", "With the same couplings, quantum spins S would have mean-field and Curie–Weiss temperatures (S + 1)/S times as large as these classical ones.", "The remaining notes are on the crystal's structure and ground state.", "Without a U, the gap in r²SCAN+rVV10 of a compound with moments on an open d shell can be several times too narrow.", "r²SCAN+rVV10 can choose the wrong magnetic order, or give one to a crystal that really has none."], "caution": "Some of these results are doubtful; see the notes after them.", "values": {"neel_temperature_K": null}, "structure": {"cell": {"a": 7.235, "b": 9.048, "c": 9.824, "alpha": 81.29, "beta": 81.98, "gamma": 77.67}, "sites": [["N", "2i", 0.1085, 0.6976, 0.1715], ["N", "2i", 0.3759, 0.3829, 0.8552], ["H", "2i", -0.0005, 0.3637, 0.3109], ["H", "2i", 0.08, 0.5113, 0.085], ["H", "2i", 0.0826, 0.7407, 0.5048], ["H", "2i", 0.0961, 0.1237, 0.179], ["H", "2i", 0.1573, 0.8692, 0.2684], ["H", "2i", 0.1741, 0.0215, 0.4384], ["H", "2i", 0.2349, 0.1756, 0.0476], ["H", "2i", 0.3364, 0.1814, 0.799], ["H", "2i", 0.4198, 0.5898, 0.8965], ["H", "2i", 0.4185, 0.2556, 0.5495], ["H", "2i", 0.4346, 0.0696, 0.2548], ["H", "2i", 0.5118, 0.6785, 0.6518], ["Co", "1a", 0, 0, 0], ["C", "2i", 0.0258, 0.5399, 0.4318], ["C", "2i", 0.0308, 0.4758, 0.3096], ["C", "2i", 0.0745, 0.6841, 0.4166], ["C", "2i", 0.0712, 0.5555, 0.1823], ["C", "2i", 0.1165, 0.7593, 0.2875], ["C", "2i", 0.1944, 0.9435, 0.7127], ["C", "2i", 0.3174, 0.011, 0.4648], ["C", "2i", 0.3538, 0.9707, 0.6029], ["C", "2i", 0.3777, 0.2895, 0.7588], ["C", "2i", 0.424, 0.5215, 0.8143], ["C", "2i", 0.4234, 0.3346, 0.6205], ["C", "2i", 0.4736, 0.5677, 0.6767], ["C", "2i", 0.4627, 0.04, 0.3623], ["C", "2i", 0.4741, 0.476, 0.5736], ["O", "2i", 0.0743, 0.8734, 0.6854], ["O", "2i", 0.1384, 0.7736, 0.0489], ["O", "2i", 0.1845, 0.0877, 0.0989], ["O", "2i", 0.1908, -0.0016, 0.8243], ["O", "2i", 0.3252, 0.3422, 0.9851]], "relaxed_in": "r²SCAN+rVV10", "starting_structure": "a measured one from the Crystallography Open Database"}, "ground_state": {"method": "r²SCAN+rVV10", "program": "dft", "energy_above_hull_meV_per_atom": 295, "magnetic_order": "antiferromagnetic"}, "notes_on_the_results": {"notes": ["The fit is too poor for any of the figures below to be given as a value. Such a misfit comes from couplings of more than two spins, from orbitals that are filled differently in different orders, or from longer couplings than could be fitted.", "They are fitted to E = −Σ J e·e over pairs of unit vectors, so a positive J favours parallel spins. There are 3 couplings, out to 9.8 Å, which take in those of longer bonds. Of the couplings, 2 are too small to tell from none, and taken as none. The fit misses the energies by 0.87 meV per spin, where those energies span 2.4 meV per spin. The spins are Co 3.0 μB, by the orders' net moments.", "The chief couplings in meV, each with the first atom's number of such neighbours: Co–Co −0.49 (2 at 9.05 Å).", "All of one atom's couplings add up to: Co −0.98 meV.", "Cooled in UppASD, the model ends in a spiral or canted state, 0.98 meV per spin below this order. In that state the Co–Co pairs at 9.05 Å that are parallel in this order have a mean cosine of −1.00. The gain is under twice what the fit misses its own energies by, so it doesn't show which state is really lower.", "In a classical Monte Carlo (UppASD) it is disordered even at a twenty-fifth of the 3.8 K of mean field, so no ordering temperature or magnons are given. Its couplings of over a twentieth of the strongest join the spins only into chains. The Curie–Weiss temperature is −3.8 K."]}, "run_times": {"this_property": ["r²SCAN+rVV10 single point, 12 runs (134 atoms, 12 k-points, spin-polarised): 36 to 68 s each on 16 vCPUs (AMD EPYC), summing to 9.8 min.", "UppASD, classical Heisenberg Monte Carlo temperature scan with the model's ground state (2 spins and 2 couplings per cell, supercells of some thousands of spins): 17 s on 16 vCPUs (AMD EPYC).", "Together these used 2.7 vCPU-hours."]}}